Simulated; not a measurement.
{"material": "amorphous Ga₆₆In₂₃Si₁₁ oxide", "family": "amorphous oxide semiconductors", "design": {"base": "Ga", "second": "Si", "second_percent": 11, "third": "In", "third_percent": 23, "fourth": null, "fourth_percent": 0}, "nominal_atomic_percent": {"Ga": 25.83, "In": 9.0, "O": 60.86, "Si": 4.31}, "method": "One cell of this glass, which learned potentials quenched from the melt and DFT then relaxed. One cell's values scatter about the glass's. Springs kept the hot anions from pairing. So fast a quench leaves more disorder than a real glass has, and the composition may really crystallise or unmix. VASP then calculated the cells in r²SCAN+rVV10 at one k-point, without spin. A cell counts as relaxed if no force is over 0.15 eV/Å. A learned potential proposes how the ions follow a strain or a field, and directions in which it slides are pinned. That can leave one cell's modulus a fifth too high. The moduli are Voigt's averages, an upper bound. Neighbours are counted within 1.32 times the cation's usual distance to its three nearest anions, and their means are over the cations. The mean bond length averages each kind of bond's median. The formation energy is from the elements' crystals and molecules, whose runs had their own cutoff and k-meshes, with no correction. The electrons' responses are plain r²SCAN's. The spectrum is of independent electrons on a finer mesh, with the empty bands raised by HSE06's shift. Tauc's line is fitted where α is 30,000 to 200,000 per cm, and no gap is given where it ends well below the cells' lowest transitions. The index is at 633 nm, from ε∞ in a finite field, with that spectrum's dispersion.", "check_against_measurements": {"summary": "Against measurements on dense films and bulk glasses of oxides and oxynitrides, this method's mean error, and its root-mean-square error in a change, were: density 1% low and 5% (45 cases); Young's modulus 18% low and 21% (29 cases); index 1% high and 3% (34 cases); dielectric constant κ 3% low and 37% (76 cases); Tauc gap 13% low and 23% (31 cases, and 1 with no value). Over amorphous materials of all sorts, they were 1% high and 2% for 50 bond lengths, and 1% high and 13% for 53 coordination numbers. No formation energy or thermal conductivity was compared.", "properties": {"density": {"bar": "met", "least_change_taken_as_resolved": "12%"}, "Young's modulus": {"bar": "missed, with an error in a change of 21% (23% among films), against a bar of 11% and 64% for predicting no change", "least_change_taken_as_resolved": "26%"}, "refractive index": {"bar": "missed, with an error in a change of 4.1% among films, against a bar of 3.5% and 19% for predicting no change", "least_change_taken_as_resolved": "7%"}, "dielectric constant κ": {"bar": "missed, with an error in a change of 37% (45% among films), against a bar of 15% and 90% for predicting no change", "least_change_taken_as_resolved": "57%"}, "mean bond length": {"bar": "missed, with an error in a change of 2.7% among films, against a bar of 2% and 22% for predicting no change", "least_change_taken_as_resolved": "4%"}, "mean coordination number": {"bar": "missed, with an error in a change of 13% (15% among films), against a bar of 10% and 69% for predicting no change", "least_change_taken_as_resolved": "17%"}}}, "atoms_in_the_cell": {"Ga": 25, "In": 9, "O": 59, "Si": 4}, "density_g_per_cm3": 5.291, "youngs_modulus_gpa": 112.594, "mean_coordination": 4.605, "mean_bond_length_angstrom": 1.926, "formation_energy_ev_per_atom": -2.074, "bulk_modulus_gpa": 103.137, "shear_modulus_gpa": 42.712, "failures": [], "structure_from_the_learned_potential": {"cubic_cell_side_angstrom": 10.642, "positions_angstrom": {"Ga": [[3.034, 4.931, 6.873], [4.395, 7.742, 7.664], [2.067, 7.38, 9.274], [1.186, 2.771, 8.646], [9.17, 6.75, 6.343], [2.839, 0.438, 10.449], [0.196, 0.437, 0.2], [5.857, 10.049, 3.786], [3.529, 7.796, 4.532], [1.412, 2.283, 2.41], [2.379, 2.373, 5.436], [4.093, 2.952, 1.121], [0.905, 8.585, 6.604], [9.112, 4.077, 8.049], [3.556, 10.558, 7.474], [2.537, 10.337, 4.355], [8.241, 1.226, 9.112], [10.294, 8.923, 3.8], [6.475, 0.743, 6.504], [2.828, 4.876, 3.599], [7.524, 5.117, 3.986], [4.764, 8.518, 10.541], [0.267, 4.403, 5.025], [6.094, 0.691, 0.956], [5.292, 1.989, 9.03]], "In": [[5.531, 2.797, 3.842], [10.02, 1.068, 6.262], [7.792, 8.288, 1.537], [5.427, 5.907, 1.76], [7.402, 6.555, 9.172], [9.589, 8.884, 8.806], [7.465, 3.653, 0.605], [8.823, 0.664, 2.67], [1.752, 7.941, 1.659]], "O": [[1.529, 9.788, 0.412], [5.746, 7.882, 1.326], [6.723, 4.122, 2.63], [9.3, 10.636, 9.963], [5.596, 7.74, 9.033], [5.277, 3.179, 10.394], [2.6, 0.622, 6.067], [10.282, 7.887, 5.37], [1.954, 5.312, 5.346], [9.884, 5.059, 6.503], [4.922, 7.472, 5.875], [8.33, 2.995, 9.483], [4.13, 9.464, 3.819], [3.692, 1.156, 8.856], [10.182, 2.568, 7.786], [6.524, 0.767, 9.711], [6.834, 10.154, 2.218], [10.565, 1.462, 1.709], [5.037, 1.713, 2.148], [8.483, 7.952, 10.309], [1.283, 4.007, 3.072], [1.413, 9.275, 3.335], [5.772, 6.316, 3.819], [2.563, 2.019, 0.918], [3.203, 7.564, 0.14], [6.881, 8.749, 4.563], [2.387, 3.244, 7.273], [0.052, 10.057, 7.289], [8.327, 7.699, 7.624], [0.846, 6.685, 10.606], [0.502, 2.585, 5.24], [5.248, 10.163, 6.93], [7.702, 1.748, 1.351], [5.885, 2.467, 7.317], [8.123, 0.784, 7.274], [7.34, 4.749, 7.726], [3.064, 6.411, 7.988], [2.373, 1.398, 3.703], [9.482, 4.818, 3.812], [9.448, 9.328, 2.212], [1.015, 4.164, 9.825], [0.179, 6.976, 2.735], [1.256, 1.155, 9.496], [9.875, 4.951, 1.128], [0.597, 7.671, 8.165], [4.485, 10.292, 0.384], [6.315, 0.989, 4.666], [3.075, 6.731, 3.155], [2.477, 8.701, 5.722], [3.176, 8.99, 8.4], [3.74, 3.499, 4.695], [8.224, 6.485, 2.585], [6.737, 5.498, 0.178], [3.945, 4.503, 2.06], [7.578, 6.392, 5.432], [6.81, 3.799, 5.285], [9.623, 0.039, 4.479], [9.45, 5.466, 9.249], [4.874, 4.9, 6.889]], "Si": [[9.73, 5.834, 2.505], [6.316, 7.32, 4.969], [6.204, 4.047, 6.798], [0.012, 5.313, 10.337]]}}, "structure_relaxed_by_dft": {"cubic_cell_side_angstrom": 10.635, "positions_angstrom": {"Ga": [[3.042, 4.948, 6.872], [4.393, 7.803, 7.642], [2.076, 7.373, 9.279], [1.196, 2.754, 8.646], [9.163, 6.74, 6.348], [2.831, 0.433, 10.445], [0.19, 0.413, 0.224], [5.858, 10.041, 3.756], [3.521, 7.799, 4.534], [1.401, 2.305, 2.399], [2.372, 2.39, 5.429], [4.096, 2.945, 1.123], [0.913, 8.554, 6.601], [9.112, 4.07, 8.046], [3.514, 10.565, 7.487], [2.541, 10.352, 4.346], [8.252, 1.225, 9.098], [10.284, 8.905, 3.798], [6.461, 0.708, 6.507], [2.829, 4.891, 3.596], [7.512, 5.108, 3.973], [4.759, 8.526, 10.537], [0.267, 4.41, 5.017], [6.105, 0.704, 0.944], [5.299, 1.99, 9.023]], "In": [[5.526, 2.79, 3.838], [10.027, 1.051, 6.257], [7.797, 8.28, 1.535], [5.396, 5.922, 1.742], [7.383, 6.562, 9.162], [9.586, 8.871, 8.802], [7.49, 3.678, 0.614], [8.811, 0.661, 2.673], [1.752, 7.92, 1.669]], "O": [[1.532, 9.761, 0.445], [5.744, 7.897, 1.341], [6.705, 4.113, 2.614], [9.291, 10.616, 9.96], [5.596, 7.765, 9.022], [5.301, 3.171, 10.401], [2.582, 0.634, 6.063], [10.288, 7.858, 5.362], [1.956, 5.331, 5.342], [9.885, 5.049, 6.505], [4.931, 7.471, 5.864], [8.325, 2.998, 9.477], [4.126, 9.465, 3.811], [3.675, 1.191, 8.851], [10.174, 2.546, 7.783], [6.528, 0.749, 9.689], [6.855, 10.153, 2.201], [10.544, 1.473, 1.717], [5.025, 1.69, 2.158], [8.477, 7.949, 10.297], [1.269, 4.032, 3.069], [1.432, 9.235, 3.369], [5.757, 6.297, 3.809], [2.55, 2.03, 0.905], [3.217, 7.527, 0.164], [6.886, 8.734, 4.532], [2.384, 3.254, 7.264], [0.057, 10.035, 7.281], [8.305, 7.709, 7.613], [0.836, 6.684, 10.614], [0.491, 2.585, 5.232], [5.212, 10.127, 6.951], [7.707, 1.764, 1.349], [5.887, 2.458, 7.301], [8.123, 0.767, 7.26], [7.34, 4.747, 7.711], [3.084, 6.432, 7.983], [2.378, 1.418, 3.686], [9.462, 4.798, 3.804], [9.464, 9.325, 2.191], [1.008, 4.162, 9.816], [0.181, 6.958, 2.741], [1.242, 1.128, 9.491], [9.847, 4.937, 1.122], [0.591, 7.643, 8.169], [4.482, 10.3, 0.383], [6.3, 0.978, 4.67], [3.08, 6.739, 3.14], [2.521, 8.686, 5.781], [3.154, 9.011, 8.459], [3.741, 3.509, 4.685], [8.219, 6.483, 2.581], [6.718, 5.508, 0.17], [3.933, 4.503, 2.051], [7.579, 6.386, 5.417], [6.818, 3.782, 5.272], [9.623, 0.032, 4.473], [9.433, 5.474, 9.244], [4.881, 4.896, 6.863]], "Si": [[9.72, 5.818, 2.505], [6.314, 7.308, 4.952], [6.208, 4.037, 6.784], [0.004, 5.312, 10.33]]}}, "run_times": ["melt and quench on the learned potential PET-MAD-S 1.6 (with VASP's single points, to correct its pressure), 6 runs (97 to 100 atoms): 1,640 to 4,463 s each on 16 vCPUs (AMD EPYC, Intel Xeon).", "r²SCAN+rVV10 relaxation in VASP, 6 runs (97 to 100 atoms): 709 to 7,158 s each on 16 vCPUs (AMD EPYC, Intel Xeon).", "r²SCAN response to a field in VASP, 4 runs (97 to 100 atoms): 1,266 to 3,177 s each on 16 vCPUs (AMD EPYC, Intel Xeon).", "r²SCAN+rVV10 force constants in VASP, 4 runs (97 to 100 atoms): 1,753 to 2,754 s each on 16 vCPUs (AMD EPYC).", "r²SCAN+rVV10 elastic constants in VASP, 6 runs (97 to 100 atoms): 2,399 to 3,084 s each on 16 vCPUs (AMD EPYC, Intel Xeon).", "HSE06 levels in VASP, 4 runs (97 to 100 atoms): 277 to 437 s each on 16 vCPUs (AMD EPYC).", "r²SCAN optical spectrum in VASP, 4 runs (97 to 100 atoms): 1,349 to 6,411 s each on 16 vCPUs (AMD EPYC, Intel Xeon)."]}